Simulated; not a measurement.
{"formula": "ZrSe2", "space_group": "P-3m1", "property": "the optical frequencies, with the atoms that move in each", "method": {"name": "lattice dynamics at Γ, starting from the crystal as relaxed in r²SCAN", "program": "our DFT code", "run_in": "r²SCAN", "as_run": ["Our DFT code calculated the vibrations at Γ by perturbation theory in r²SCAN, for the relaxed crystal."], "in_general": "The harmonic frequencies at the zone centre of the primitive cell are calculated in the ground state's own method and magnetic order, for a metal or an insulator. They leave out the longitudinal shift, anharmonicity and the rest of the zone, so they can't show that a crystal is stable. Against 15 or more crystals' measurements, r²SCAN's and HSE06's highest frequency was typically 2 or 3% off, more if soft. Our DFT code gives the force constants, or VASP the forces on displaced atoms, from which our own scripts take them. The scripts impose the crystal's symmetry and the acoustic sum rule, and find the modes."}, "notes": ["Our DFT code calculated the vibrations at Γ by perturbation theory in r²SCAN, for the relaxed crystal."], "values": {"lowest_optical_vibration_at_Γ_in_cm⁻¹": 109, "highest_vibration_at_Γ_without_the_longitudinal_shift_in_cm⁻¹": 249}, "structure": {"cell": {"a": 3.809, "c": 6.418}, "sites": [["Zr", "1a", 0, 0, 0], ["Se", "2d", "1/3", "2/3", 0.2434]], "relaxed_in": "r²SCAN", "starting_structure": "a calculated one from the Materials Project"}, "notes_on_the_results": {"notes": ["Optical vibrations at Γ in cm⁻¹, each with the element that has the largest share of its kinetic energy: 109 (×2, 63% Zr), 147 (×2, 100% Se), 191 (100% Se), 249 (63% Zr). In a polar crystal these are the transverse frequencies.", "Each element's frequency in cm⁻¹, if one of its atoms moved in every primitive cell, all in step, with the other atoms held, as a root mean square over sites and directions: Zr 135 and Se 136. That leaves out the forces between an atom and its own copies, the nearest 3.8 Å away, so an atom that moved alone could be far faster. The root mean square of all the frequencies at Γ, with the three acoustic ones as zero, is 136 cm⁻¹."]}, "run_times": {"this_calculation": ["Our DFT code, r²SCAN DFPT Γ-point phonons with their ground state (3 atoms, 320 k-points): 28 s on 4 vCPUs (AMD EPYC)."]}}